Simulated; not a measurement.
{"material": "amorphous Sc₀.₆La₀.₄O₁.₅ on Si", "family": "amorphous insulators on silicon, germanium and other cubic channels", "design": {"channel": "Si", "host": "Sc", "guest": "La", "share": 0.4, "nitrogen": 0}, "what": "one cell of amorphous Sc₀.₆La₀.₄O₁.₅", "formula": "La16Sc24O60", "method": "Quenched from the melt with the learned potential PET-MAD, which also gave the vibrations, and relaxed with its cell in r²SCAN (our DFT code). The gap with vibrations is from one snapshot, so its difference from the gap at rest is noisy. A gap is at Γ. It passes over one filled level for every 20 anions, and up to as many empty ones that are spread over fewer than ten atoms. The optical permittivity is from r²SCAN in VASP.", "check_against_measurements": {"summary": "This method failed its check, against internal photoemission from one group on 12 channels and photoemission from seven groups on silicon. Between channels, a change in the insulator's conduction edge over the channel's valence edge was 0.68 eV off (root mean square), where 0.5 was allowed and predicting no change gives 0.70. A change of insulator was 0.69 eV off for electrons, against 0.64, and 0.87 for holes, against 0.92. Without silica, both were about twice as far off as predicting no change. Against internal photoemission, the conduction edges of insulators other than silica lay 0.5 eV too low on silicon, on average, and 0.5 eV too high on germanium. Barriers for holes were 0.7 eV too high on average, and Al₂O₃'s and HfO₂'s on silicon 0.9 to 2.3 eV too high. Nine of the alloy channels weren't compared, SiGe among them. The channel's gap, which the barrier for electrons subtracts, is unchecked, as are the density, the permittivity and the bonds.", "properties": {}}, "caveats": ["By our own rule, a cell is partly crystallised if its cations' strongest Bragg peak is over half a perfect crystal's. Glassy ones have 0.15 to 0.4 of it, and some lie between.", "The hybrid's gaps of these glasses can miss those of real films by about 2 eV either way. Silica's is 9.9 eV against a measured 8.9 (Afanas'ev and Stesmans, 2000)."], "quench_ps": 13.8, "partly_crystallised": false, "density_g_cm3": 4.743, "optical_permittivity_zz": 4.131, "gap_ev": {"r2scan": 4.146, "hse06": 5.198, "dielectric_dependent_pbe0": 5.871, "dielectric_dependent_pbe0_with_vibrations": 5.561}, "cations": {"La": {"anions_around": 6.5, "median_bond_angstrom": 2.453}, "Sc": {"anions_around": 5.5, "median_bond_angstrom": 2.102}}, "largest_force_left_ev_angstrom": 0.04, "structure_from_learned_potential": {"lattice_angstrom": [[11.402, 0.0, 0.0], [0.0, 11.402, 0.0], [0.0, 0.0, 11.402]], "sites_fractional": [["O", 0.9138, 0.0803, 0.5194], ["La", 0.8369, 0.228, 0.3812], ["Sc", 0.6841, 0.3123, 0.1481], ["La", 0.9636, 0.141, 0.046], ["O", 0.0669, 0.005, 0.935], ["O", 0.4374, 0.7011, 0.6882], ["O", 0.8588, 0.7269, 0.4402], ["La", 0.5124, 0.1032, 0.3184], ["La", 0.8678, 0.1565, 0.6999], ["Sc", 0.4885, 0.0838, 0.6562], ["O", 0.6957, 0.7666, 0.6523], ["O", 0.9624, 0.3413, 0.7204], ["La", 0.2551, 0.0508, 0.8735], ["Sc", 0.8521, 0.4355, 0.6072], ["O", 0.7614, 0.2825, 0.579], ["O", 0.6872, 0.6428, 0.2842], ["O", 0.2267, 0.3543, 0.7861], ["O", 0.8409, 0.825, 0.2165], ["Sc", 0.3649, 0.2345, 0.0855], ["O", 0.1049, 0.3742, 0.2985], ["Sc", 0.0456, 0.6471, 0.9949], ["La", 0.745, 0.7068, 0.0745], ["O", 0.9954, 0.567, 0.5923], ["O", 0.8383, 0.0665, 0.8838], ["O", 0.4597, 0.692, 0.4349], ["Sc", 0.9825, 0.4489, 0.1744], ["O", 0.9746, 0.8208, 0.6416], ["Sc", 0.8493, 0.6886, 0.6131], ["O", 0.0572, 0.5141, 0.8753], ["La", 0.8574, 0.4268, 0.9058], ["O", 0.9149, 0.7789, 0.9838], ["O", 0.9126, 0.4057, 0.4469], ["Sc", 0.3768, 0.8396, 0.5043], ["O", 0.203, 0.6225, 0.6858], ["O", 0.1705, 0.1394, 0.4727], ["O", 0.6756, 0.9813, 0.356], ["O", 0.0812, 0.8751, 0.4145], ["La", 0.3452, 0.552, 0.5477], ["O", 0.6361, 0.9277, 0.0885], ["O", 0.501, 0.4493, 0.8519], ["O", 0.354, 0.6561, 0.9409], ["Sc", 0.1056, 0.4753, 0.717], ["Sc", 0.5884, 0.3023, 0.5409], ["O", 0.4253, 0.1759, 0.9246], ["Sc", 0.2404, 0.3006, 0.3734], ["O", 0.5939, 0.4612, 0.1113], ["La", 0.2054, 0.0094, 0.2889], ["O", 0.0785, 0.0936, 0.7005], ["O", 0.1811, 0.3842, 0.5427], ["La", 0.4449, 0.8177, 0.04], ["O", 0.999, 0.3376, 0.0317], ["O", 0.1811, 0.6344, 0.4338], ["Sc", 0.7573, 0.9739, 0.2056], ["O", 0.3297, 0.1542, 0.7031], ["O", 0.6025, 0.0059, 0.7757], ["O", 0.3784, 0.934, 0.3565], ["O", 0.5102, 0.4494, 0.5768], ["O", 0.1037, 0.7462, 0.1658], ["O", 0.317, 0.1883, 0.2582], ["La", 0.2445, 0.6043, 0.2299], ["O", 0.4344, 0.6367, 0.1611], ["O", 0.1359, 0.779, 0.9016], ["O", 0.8913, 0.5597, 0.0545], ["O", 0.6023, 0.7313, 0.9053], ["O", 0.0366, 0.9981, 0.1757], ["Sc", 0.1128, 0.7348, 0.5676], ["Sc", 0.0663, 0.4893, 0.4372], ["Sc", 0.2916, 0.7354, 0.801], ["Sc", 0.1672, 0.3824, 0.9712], ["O", 0.7371, 0.5501, 0.5261], ["La", 0.9414, 0.8908, 0.8307], ["Sc", 0.5533, 0.84, 0.7521], ["O", 0.8214, 0.3992, 0.2356], ["La", 0.5345, 0.5134, 0.3026], ["O", 0.3412, 0.4463, 0.3534], ["La", 0.6315, 0.1055, 0.9487], ["O", 0.2773, 0.9429, 0.082], ["O", 0.5407, 0.1975, 0.1331], ["La", 0.654, 0.7958, 0.439], ["Sc", 0.1829, 0.2234, 0.6387], ["O", 0.7443, 0.2774, 0.9855], ["Sc", 0.0639, 0.998, 0.5452], ["O", 0.3907, 0.8857, 0.8476], ["O", 0.8066, 0.5499, 0.7478], ["O", 0.2298, 0.8576, 0.6068], ["O", 0.557, 0.2395, 0.7141], ["O", 0.6327, 0.2987, 0.3564], ["O", 0.1316, 0.5195, 0.0915], ["Sc", 0.4555, 0.5226, 0.0063], ["O", 0.3363, 0.4004, 0.044], ["O", 0.7993, 0.1449, 0.1899], ["O", 0.4848, 0.1678, 0.5021], ["Sc", 0.9803, 0.7736, 0.3053], ["Sc", 0.8169, 0.5531, 0.3652], ["La", 0.6009, 0.5729, 0.7243], ["O", 0.5068, 0.9177, 0.5815], ["Sc", 0.4172, 0.3023, 0.8019], ["O", 0.2006, 0.2072, 0.012], ["O", 0.9822, 0.5855, 0.3011], ["Sc", 0.1132, 0.8848, 0.0576]]}, "structure_after_r2scan": {"lattice_angstrom": [[11.412, -0.022, 0.193], [-0.022, 11.33, -0.024], [0.193, -0.024, 11.542]], "sites_fractional": [["O", 0.9203, 0.0786, 0.5149], ["La", 0.8357, 0.2181, 0.3815], ["Sc", 0.6916, 0.3102, 0.1489], ["La", 0.9583, 0.1451, 0.0379], ["O", 0.0756, 0.0099, 0.9348], ["O", 0.4348, 0.6923, 0.7001], ["O", 0.8485, 0.7075, 0.4527], ["La", 0.5122, 0.117, 0.3182], ["La", 0.8714, 0.1513, 0.6955], ["Sc", 0.4997, 0.094, 0.6495], ["O", 0.685, 0.7608, 0.6506], ["O", 0.9546, 0.3443, 0.7232], ["La", 0.2673, 0.0607, 0.8762], ["Sc", 0.848, 0.4286, 0.6068], ["O", 0.7644, 0.27, 0.5745], ["O", 0.6914, 0.6355, 0.293], ["O", 0.2256, 0.3573, 0.7835], ["O", 0.8317, 0.8237, 0.2318], ["Sc", 0.3714, 0.2472, 0.0824], ["O", 0.1163, 0.3856, 0.2953], ["Sc", 0.0397, 0.6509, 0.9999], ["La", 0.7387, 0.6917, 0.0872], ["O", 0.9911, 0.5665, 0.5918], ["O", 0.8399, 0.0612, 0.879], ["O", 0.4631, 0.6985, 0.4391], ["Sc", 0.9847, 0.4467, 0.1743], ["O", 0.9718, 0.8208, 0.6429], ["Sc", 0.8493, 0.6925, 0.623], ["O", 0.0557, 0.5212, 0.8733], ["La", 0.8606, 0.4318, 0.9048], ["O", 0.9029, 0.7732, 0.982], ["O", 0.9158, 0.399, 0.449], ["Sc", 0.3726, 0.8495, 0.4832], ["O", 0.1981, 0.6294, 0.6842], ["O", 0.1785, 0.1426, 0.4695], ["O", 0.669, 0.9849, 0.3487], ["O", 0.0726, 0.8754, 0.4067], ["La", 0.3458, 0.557, 0.5495], ["O", 0.6331, 0.9237, 0.0815], ["O", 0.5068, 0.4402, 0.8676], ["O", 0.3427, 0.6526, 0.9553], ["Sc", 0.1026, 0.4758, 0.7154], ["Sc", 0.5971, 0.3224, 0.543], ["O", 0.4304, 0.1857, 0.9195], ["Sc", 0.2424, 0.3051, 0.3748], ["O", 0.609, 0.4663, 0.1141], ["La", 0.2039, 0.0197, 0.2798], ["O", 0.0822, 0.0962, 0.6938], ["O", 0.1773, 0.3865, 0.5432], ["La", 0.4461, 0.8186, 0.0427], ["O", 0.0046, 0.3392, 0.0278], ["O", 0.1808, 0.6357, 0.4305], ["Sc", 0.7513, 0.9714, 0.1979], ["O", 0.3389, 0.1572, 0.6981], ["O", 0.597, 0.0022, 0.7704], ["O", 0.3777, 0.9435, 0.3418], ["O", 0.4719, 0.4244, 0.6283], ["O", 0.0969, 0.7472, 0.1627], ["O", 0.3198, 0.196, 0.2546], ["La", 0.2452, 0.5911, 0.2209], ["O", 0.4386, 0.6439, 0.1679], ["O", 0.1321, 0.781, 0.9051], ["O", 0.8913, 0.5552, 0.0623], ["O", 0.5907, 0.6725, 0.9445], ["O", 0.036, 0.0068, 0.1705], ["Sc", 0.1123, 0.7357, 0.5639], ["Sc", 0.0652, 0.4918, 0.4376], ["Sc", 0.2888, 0.7263, 0.8158], ["Sc", 0.1747, 0.3883, 0.9701], ["O", 0.7022, 0.4989, 0.5219], ["La", 0.9535, 0.8895, 0.8357], ["Sc", 0.5364, 0.8459, 0.7246], ["O", 0.828, 0.3914, 0.2404], ["La", 0.5344, 0.5116, 0.2985], ["O", 0.3479, 0.4471, 0.3626], ["La", 0.6295, 0.112, 0.9383], ["O", 0.279, 0.9475, 0.0819], ["O", 0.5457, 0.2022, 0.1281], ["La", 0.6601, 0.7963, 0.4328], ["Sc", 0.1915, 0.2242, 0.6368], ["O", 0.7567, 0.2752, 0.9856], ["Sc", 0.0738, 0.9996, 0.5389], ["O", 0.3887, 0.8781, 0.8483], ["O", 0.8007, 0.5497, 0.7399], ["O", 0.2241, 0.8683, 0.5824], ["O", 0.5763, 0.2382, 0.716], ["O", 0.6327, 0.3059, 0.3504], ["O", 0.1275, 0.5224, 0.0866], ["Sc", 0.4726, 0.5345, 0.0107], ["O", 0.3378, 0.4162, 0.0649], ["O", 0.7978, 0.1431, 0.1879], ["O", 0.4977, 0.1826, 0.5027], ["Sc", 0.9765, 0.7683, 0.305], ["Sc", 0.8113, 0.5351, 0.3704], ["La", 0.5945, 0.5687, 0.7385], ["O", 0.4994, 0.9223, 0.573], ["Sc", 0.4271, 0.3149, 0.7815], ["O", 0.2104, 0.2166, 0.0112], ["O", 0.9766, 0.5816, 0.3039], ["Sc", 0.1172, 0.8904, 0.059]]}, "run_times": ["r²SCAN and HSE06 on the channel's crystal in our DFT code (8 atoms): 26 s on 16 vCPUs (Intel Xeon).", "melt, quench and vibrations of the glass with PET-MAD, 6 runs (100 atoms): 1,692 to 2,012 s each on 4 vCPUs (AMD EPYC).", "r²SCAN relaxation of the glass in our DFT code, 6 runs (100 atoms): 200 to 399 s each on 16 vCPUs (AMD EPYC, Intel Xeon).", "levels of the glass in our DFT code, once with HSE06 and twice with dielectric-dependent PBE0, 6 runs (100 atoms): 235 to 506 s each on 16 vCPUs (AMD EPYC, Intel Xeon).", "melt and quench of the insulator on the channel with PET-MAD, 10 runs (214 atoms): 553 to 5,271 s each on 16 vCPUs (AMD EPYC, Intel Xeon).", "r²SCAN relaxation of the stack in our DFT code, 10 runs (214 atoms): 145 to 315 s each on 16 vCPUs (AMD EPYC, Intel Xeon)."]}